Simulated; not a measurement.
{"formula": "Sc4CoRh3", "space_group": "Pmmm", "property": "electric field gradients and quadrupole couplings", "method": {"name": "r²SCAN", "program": "dft", "known_error": "In our tests on 74 crystals, none a known magnet or with a U, 83 quadrupole couplings lay typically 10% from the measured ones, but small ones can be far off, and in four salts with nearly degenerate d orbitals Fe's Mössbauer splittings were mostly 1.6 to 3 times too large."}, "notes": ["The gradients are for atoms at rest. Vzz is the tensor's principal value of largest size. A coupling is the size of eQVzz/h, for the isotope's tabulated quadrupole moment Q (Stone, IAEA, INDC(NDS)-0833, 2021). A site's number counts its element's sites in the structure's order.", "The gradients are those of the magnetic state, whose order, uneven filling of the orbitals or slight distortion can give a site a gradient or an asymmetry that the structure's symmetry forbids. Where it makes a site's atoms differ, the largest is given. An NQR line leaves out the hyperfine field of that order, which would split it.", "The remaining notes are on the crystal's structure and ground state.", "r²SCAN puts the magnetic metals Cr, Fe and Co too low in energy beside many of their compounds, so one that has been made can seem unstable, most of all where that element is among its competing phases.", "r²SCAN can give a metal moments that are too large, or that the real one lacks, and can choose the wrong order."], "caution": "Some of these results are doubtful; see the notes after them.", "structure": {"cell": {"a": 3.183, "b": 4.527, "c": 9.071}, "sites": [["Sc", "1a", 0, 0, 0], ["Sc", "1c", 0, 0, 0.5], ["Sc", "2r", 0, 0.5, 0.246], ["Co", "1f", 0.5, 0.5, 0], ["Rh", "1h", 0.5, 0.5, 0.5], ["Rh", "2s", 0.5, 0, 0.2499]], "relaxed_in": "r²SCAN", "starting_structure": "a calculated one from the Alexandria database"}, "values": {"sites": {"Sc1": {"Vzz_1e21_V_per_m2": -1.12, "asymmetry": 0.85, "Vzz_axis": "along c", "isotope": "45Sc", "quadrupole_coupling_size_MHz": 5.96, "highest_NQR_line_MHz": 1.18}, "Sc2": {"Vzz_1e21_V_per_m2": 0.25, "asymmetry": 0.09, "Vzz_axis": "along a", "isotope": "45Sc", "quadrupole_coupling_size_MHz": 1.35, "highest_NQR_line_MHz": 0.288}, "Sc3": {"Vzz_1e21_V_per_m2": -0.57, "asymmetry": 0.34, "Vzz_axis": "along b", "isotope": "45Sc", "quadrupole_coupling_size_MHz": 3.05, "highest_NQR_line_MHz": 0.646}, "Co": {"Vzz_1e21_V_per_m2": null}, "Rh1": {"Vzz_1e21_V_per_m2": null}, "Rh2": {"Vzz_1e21_V_per_m2": null}}}, "ground_state": {"method": "r²SCAN", "program": "dft", "energy_above_hull_meV_per_atom": 3, "magnetic_order": "antiferromagnetic"}, "notes_on_the_results": {"notes": ["In 10²¹ V/m², Vzz comes out as −0.52 (asymmetry 0.72) at Co, +0.79 (asymmetry 0.62) at Rh1 and −0.37 (asymmetry 0.16) at Rh2. That isn't given as a value, since it changes much with the k-points.", "At Sc2, a coarser mesh of k-points changes the gradient by 8%.", "Where the asymmetry is near 1, Vzz's sign and axis say little."]}, "run_times": {"this_property": ["r²SCAN single point with electric field gradients, 2 runs (16 atoms, spin-polarised): 36 s (320 k-points) and 61 s (700 k-points) on 16 vCPUs (AMD EPYC)."]}}